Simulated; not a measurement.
{"formula": "TiO2", "space_group": "P2_1/c", "property": "point defect", "of": {"defect": "F on O's site", "site": ["O", "4e", 0.4365, 0.1777, 0.6477]}, "method": {"name": "r²SCAN supercell at one k-point, searched from several starting structures in PBEsol, relaxed in VASP, given its energies by single points in our DFT code, corrected for its size, and set against HSE06's band edges", "program": "VASP 6.6.1 for the supercells' structures, with our DFT code for their energies, our DFT code for the band edges and the permittivity, and pydefect 0.10.1 for the correction", "known_error": "Twenty donors' levels were 0.15 eV from measured ones on average, but the seven deeper than 0.1 eV were 0.4 off and the worst 1.4; formation energies were 0.5 eV off for Schottky and Frenkel pairs, nearly all in halides, and a like calculation of neutral oxygen vacancies was 0.8 eV off. All those tests but the oxygen vacancies' had VASP's energies for the supercells, and not our DFT code's. The cells weren't relaxed again in our DFT code, which would usually change the energies only slightly. A capture's relaxation and emission peak are more sensitive to that."}, "notes": ["Charges from +1 to −1 were calculated, in a supercell of 96 atoms whose images lie 10.1 Å apart. There, at one mean-value k-point, away from Γ, VASP relaxed eleven defect structures with PBEsol, and then, with r²SCAN, the best at each charge that the defect held. A relaxation stops, often at its first step in the second functional, once it is predicted to gain under 4 meV more in the first or 8 meV in the second, and that gain is counted. One that runs out of steps may have up to 50 meV left. The size correction (after Kumagai and Oba) uses a static permittivity of 21 to 30 by axis. Of two sites it is on the one that is lowest at a charge of +1, by 0.31 eV in PBEsol. Its other charges were started only there, and on another site its levels may differ.", "Only the nearest neighbours are listed, so longer bonds may be left out. In such a compound of Ti, HSE06's gap may be too wide as well as too narrow, and the levels' depths err with it. The edges' error also passes into the formation energies of charged states, and of those with a shallow or localised carrier.", "The remaining notes are on the crystal's structure and ground state.", "The gap in r²SCAN is typically 20 to 30% too narrow, by our tests."], "caution": "Some of these results are doubtful; see the notes after them.", "values": {"host_band_gap_eV": 3.84, "stable_charges": [1, 0], "further_charges_may_be_stable": true, "transition_levels": [{"charges": "+1/0", "above_valence_band_eV": 3.43, "below_conduction_band_eV": 0.4, "kind": "electron localised at the defect"}], "formation_energy_with_fermi_level_at_valence_band_top_eV": {"+1": -2.76, "0": 0.68}, "formation_energy_with_fermi_level_in_mid_gap_eV": -0.84, "growth_for_these_energies": {"favours_the_defect": "most", "chemical_potentials_from_elements_at_0_K_eV": {"F": -3.7, "O": -3.0}, "in_equilibrium_with": ["solid Ti₉O₁₇ from the Materials Project", "solid TiOF₂ from our own calculations"]}, "unpaired_electrons": {"+1": 0, "0": 1}, "capture_of_a_carrier": {"charge_before": 0, "captures": "hole", "zero_phonon_line_eV": 3.43, "relaxation_energy_eV": 0.42, "mean_phonon_energy_meV": 83, "huang_rhys_factor": 5.1, "classical_barrier_to_nonradiative_capture_eV": 5.35, "emission_peak_if_radiative_eV": 3.01, "emission_width_at_300_K_eV": 0.46}}, "structure": {"cell": {"a": 4.804, "b": 4.866, "c": 5.04, "beta": 99.87}, "sites": [["Ti", "4e", 0.223, 0.0545, 0.2855], ["O", "4e", 0.0537, 0.742, 0.5366], ["O", "4e", 0.4365, 0.1777, 0.6477]], "relaxed_in": "r²SCAN", "starting_structure": "a calculated one from the Materials Project"}, "ground_state": {"method": "r²SCAN", "program": "our DFT code", "energy_above_hull_meV_per_atom": 41, "magnetic_order": "none"}, "notes_on_the_results": {"notes": ["Aligned by the mean electrostatic potential, HSE06's valence-band top lies 0.60 eV below r²SCAN's, and its conduction-band bottom 0.56 eV above r²SCAN's, whose gap is 2.68 eV with the supercell's settings. Unless it is said below, a deep level stays put while those edges move, so its depth changes by that edge's shift.", "The formation energies and levels are from single points in our DFT code with r²SCAN, at the same k-point, on the structures that VASP relaxed: the perfect cell's and the defect's at a charge of +1, and also as the trapped electron distorts it. The elements' energies are our DFT code's too, as the chemical potentials are. The structures, the spins, the orbitals that decide which states count and the relaxation that follows a capture are VASP's. So are r²SCAN's own gap and band edges above.", "At the level (+1/0) the electron is localised on a single Ti (one with 1 F and 6 O neighbours). Its energy is taken from the orbital that it fills, in the distorted cell with that orbital empty, since r²SCAN would spread it out, and moves with the conduction-band bottom from r²SCAN to HSE06. It isn't known whether the defect can turn negative, since no starting structure put a second electron into the first one's distortion.", "At a charge of +1, it has 3 Ti at 2.05 to 2.14 Å and 2 O at 2.37 to 2.42 Å, where O had 3 Ti at 1.86 to 2.03 Å and 2 O at 2.42 Å. At a charge of 0 the defect has the localised electron. 66% of its orbital is on one Ti. The Ti's 6 bonds to O, of 1.94 to 2.12 Å, change by between −0.01 and +0.08 Å, and its bond to F, of 2.05 Å, hardly changes.", "Lower forms of this crystal don't count as competing phases. So where a listed phase is only such a form with defects in it, as judged by its atoms' distances to their neighbours, its energy is raised by this crystal's height above that form.", "At a charge of 0 the defect can capture a hole from the valence-band top, which frees 3.43 eV. The atoms then move, by 0.8 amu^½ Å in mass-weighted distance, and give 0.42 eV to phonons, so the emission peaks at 3.01 eV. Of that relaxation, 0.19 eV is the correction for the cell's size, mostly for the ions' polarisation beyond it. The motion and its forces are only those within the cell. By the forces that set off that motion, the phonons' mean energy is 83 meV, and so the Huang–Rhys factor is 5.1. That makes the band 0.44 eV wide at half its height in the cold, and 0.46 eV at 300 K. The two states' parabolas cross 5.4 eV up, which is the classical barrier to capture without light. Any error in HSE06's gap passes into these energies. Stiff modes rule the phonons' mean energy, so the Huang–Rhys factor is a lower bound. In our tests in GaN, this method's emission peaks were 0.15 to 0.9 eV too low.", "At a charge of −1 the extra electrons spread widely from each of the search's usual starting structures that settled in PBEsol, whose conduction band lies too low. So four distorted starting structures were relaxed again at a k-point where that band lies 0.09 eV higher. None gave a settled structure with those electrons localised in the gap. A DX centre isn't ruled out.", "F₂ and O₂ are taken as no richer than at 1000 K and 1 bar, and all else is at 0 K. With the Fermi level less than 2.76 eV above the valence-band top its energy is below zero, so it would form until it had pushed the Fermi level back.", "The remaining notes are on the crystal's structure and ground state.", "The crystal lies 41 meV per atom above another structure of this formula, a measured one (COD 7206075) in space group I4_1/amd.", "Another structure of this formula, a measured one (COD 9001681) in space group P4_2/mnm, lies 27 meV per atom below the crystal."]}, "run_times": {"this_property": ["Our DFT code, r²SCAN single point (12 atoms, 90 k-points): 7 s on 4 vCPUs (AMD EPYC).", "Our DFT code, HSE06 single point with band energies (12 atoms, 90 k-points, bands at 5 k-points): 59 s on 16 vCPUs (AMD EPYC).", "Our DFT code, r²SCAN single point with band energies (12 atoms, 160 k-points, bands at 4 k-points): 10 s on 4 vCPUs (AMD EPYC).", "Our DFT code, r²SCAN DFPT Γ-point phonons, permittivity and Born charges with their ground state (12 atoms, 126 k-points, further k-points of its own for the field's response): 22 s on 16 vCPUs (AMD EPYC).", "pydefect, finite-size charge corrections, 17 runs: 2 to 5 s each on 4 vCPUs, summing to 47 s.", "Our DFT code, r²SCAN single point, 3 runs (96 atoms, 1 k-point): from 26 s to 31 s (charged cell) on 4 vCPUs (Intel Xeon), summing to 86 s.", "Our DFT code, r²SCAN single point with band energies (12 atoms, 160 k-points, bands at 18 k-points): 14 s on 4 vCPUs (Intel Xeon).", "Its runs, timed or not, include those on the perfect crystal, and any on an element, but not those behind its hull of competing phases."]}}